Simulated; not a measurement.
{"formula": "Ni3PdSi4", "space_group": "P2_1/m", "property": "dilute substitutional solute", "of": {"solute": "Ir"}, "method": {"name": "r²SCAN supercell, relaxed in a fixed cell and corrected for its strain", "program": "dft", "known_error": "In pure non-magnetic metals, plain r²SCAN missed 22 measured heats of solution by 0.13 eV on average and up to 0.5, 32 changes of volume by 0.6 Å³ and up to 3.8, with transition metals' the worst, and 18 bindings with a vacancy by 0.07 eV and up to 0.2, and all three heats at saturation were 0.3 to 0.7 eV too high; no compound was checked."}, "notes": ["One atom of Ir took the place of one of Pd or Ni or Si in a supercell of 96 atoms that repeats every 10.5 Å, and the atoms were relaxed in the fixed cell. Each of eight unlike sites was calculated.", "No site between the atoms was calculated. Each relaxation kept its starting symmetry, so a lower form with less would have been missed. Zero-point motion and the entropy of vibrations are left out.", "An element's sites are numbered in the order in which the structure lists them."], "values": {"replaces": "Pd", "heat_of_solution_from_its_element_eV": -1.78, "chemical_potential_of_the_replaced_atom_for_that_heat_from_its_element_eV": -0.99, "heat_of_solution_at_saturation_eV": -0.18, "change_of_volume_Å3_per_solute_atom": -1.0}, "structure": {"cell": {"a": 5.247, "b": 3.362, "c": 11.474, "beta": 90.28}, "sites": [["Ni", "2e", 0.0026, 0.25, 0.3509], ["Ni", "2e", 0.5063, 0.25, 0.4103], ["Ni", "2e", 0.5079, 0.25, 0.9006], ["Pd", "2e", 0.0063, 0.25, 0.8412], ["Si", "2e", 0.1786, 0.25, 0.5395], ["Si", "2e", 0.2023, 0.25, 0.0392], ["Si", "2e", 0.6615, 0.25, 0.2203], ["Si", "2e", 0.6766, 0.25, 0.6979]], "relaxed_in": "r²SCAN", "starting_structure": "an ordered model of a disordered alloy, made by putting other elements into a structure from the Materials Project or the Crystallography Open Database and relaxing it with the learned potential PET-OMat"}, "ground_state": {"method": "r²SCAN", "program": "dft", "energy_above_hull_meV_per_atom": 32, "magnetic_order": "none"}, "notes_on_the_results": {"notes": ["Its heat of solution on Pd is −1.78 eV, counted from fcc Ir (space group Fm-3m), so dissolving it gives off heat. That is for the growth of the host that favours the solute most, with a chemical potential, counted from the element at 0 K, of −0.99 eV for Pd, in equilibrium with solid NiSi₂ from the Materials Project and solid NiSi from the Materials Project. It would be −1.60 eV on Ni3, −1.54 eV on Ni2, −1.51 eV on Ni1, 1.49 eV on Si4, 1.64 eV on Si3, 1.76 eV on Si1 and 2.21 eV on Si2, in the growth that favours each. At saturation the heat on Pd is −0.18 eV, with chemical potentials, counted from the elements at 0 K, of −1.60 eV for Ir and −0.99 eV for Pd, in equilibrium with solid NiSi from the Materials Project, solid NiPdSi (structure by analogy) and solid Ir₃Si₅ from the Materials Project. That heat depends on how stable solid NiPdSi really is, for which only a predicted structure was used. With little or no cost even then, it may dissolve far beyond the dilute limit, or form a compound that isn't listed. The host lies 32 meV per atom above its competing phases, which set the chemical potentials. Its own atoms' are on average that much higher, and one element's may be several times that, which would shift the heats.", "Relaxing moves the nearest atoms: 6 Si by 0.04 Å inwards on average; 4 Ni by 0.01 Å outwards on average. By the cell's stress and the host's bulk modulus, each atom of Ir would shrink the crystal by 1.0 Å³, or 8% of a mean atom's volume. The Ir has next to no moment."]}, "run_times": {"this_property": ["Choice of a supercell: 3 s on 16 vCPUs (AMD EPYC).", "r²SCAN single point, 19 runs: from 19 s (16 atoms, 720 k-points) to 6.5 min (96 atoms, 120 k-points) on 16 vCPUs (AMD EPYC), summing to 82 min.", "r²SCAN relaxation in a fixed cell, 16 runs (96 atoms, 3×3×3 k-mesh): from 2.5 min (4 steps) to 5.2 min (5 steps) on 16 vCPUs (AMD EPYC), summing to 55 min.", "Together these used 37 vCPU-hours.", "Its runs, timed or not, include those on the perfect crystal, but not any shared ones behind its elements' energies and its competing phases."]}}